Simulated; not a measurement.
{"formula": "Mg2HgSe3", "space_group": "Cc", "property": "relaxed structure and formation energy", "method": {"name": "r²SCAN+rVV10", "program": "dft", "known_error": "On compounds with a large volume per atom in our tests, it missed measured formation enthalpies by 0.06 eV per atom and volumes by 1.7% on average. Its competing phases and elements may have used any of our builds. Put on one zero, their energies agreed within 0.13 meV per atom in nine of ten, but about one magnetic run in fifty ended in another state."}, "notes": ["A learned potential took the relaxation's first steps, and DFT finished it. No distortion of lower symmetry was looked for, except any that an order of spins or orbitals brings, so the crystal may be unstable against one.", "The values with spin–orbit coupling rest on a further run, with no atom moved. All the others leave it out.", "The hull is built from a list of measured and predicted phases of these elements, in the same method. Most of those were relaxed by a learned potential and then loosely by DFT, which in a few left the potential's cell as it was.", "A label such as Mg1 counts that element's sites, in the structure's order.", "The formation energy is relative to hcp Mg, solid Hg and trigonal Se.", "Our list of phases has no other structure of this formula, so none was compared.", "The gap in r²SCAN+rVV10 is typically 20 to 30% too narrow, by our tests."], "values": {"formation_energy_eV_per_atom": -1.034, "energy_above_hull_meV_per_atom": 33, "cohesive_energy_eV_per_atom": 3.11, "band_gap_eV": 1.73, "gap_is_direct": true, "least_direct_gap_eV": 1.73, "density_g_per_cm3": 4.99, "volume_Å3_per_atom": 26.94, "magnetic_order": "none", "formation_energy_with_spin_orbit_eV_per_atom": -1.037, "band_gap_with_spin_orbit_eV": 1.63, "least_direct_gap_with_spin_orbit_eV": 1.63, "dimensions_of_bonding": 3, "is_polar": true, "nearest_neighbours_Å": {"Mg–Se": 2.56, "Hg–Se": 2.66}, "neighbours": {"Mg1": "4 Se at 2.56 Å [MgSe₄ tetrahedron, angles 106 to 112°]", "Mg2": "4 Se (3 at 2.56 and 1 at 2.57 Å) [MgSe₄ tetrahedron]", "Hg": "4 Se (1 at 2.66 and 3 at 2.67 Å) [HgSe₄ tetrahedron]", "Se1": "2 Mg at 2.56 Å and 2 Hg at 2.66 and 2.67 Å", "Se2": "3 Mg at 2.56 Å and 1 Hg at 2.67 Å", "Se3": "3 Mg (2 at 2.56 and 1 at 2.57 Å) and 1 Hg at 2.67 Å"}, "lowest_mixture_of_other_formulas": [{"formula": "MgSe", "space_group": "Fm-3m", "share_of_atoms": 0.667, "formation_energy_eV_per_atom": -1.473, "structure_is_from": "the Materials Project"}, {"formula": "HgSe", "space_group": "P3_221", "share_of_atoms": 0.333, "formation_energy_eV_per_atom": -0.254, "structure_is_from": "the Materials Project"}], "energy_above_that_mixture_meV_per_atom": 33}, "structure": {"cell": {"a": 7.337, "b": 12.709, "c": 7.361, "beta": 109.6}, "sites": [["Mg", "4a", 0, 0.0821, 0], ["Mg", "4a", 0.0043, 0.2491, 0.5003], ["Hg", "4a", 0.0036, 0.4137, -0.0001], ["Se", "4a", 0.3707, 0.0876, 0.116], ["Se", "4a", 0.3745, 0.2571, 0.6309], ["Se", "4a", 0.3896, 0.4161, 0.1309]], "relaxed_in": "r²SCAN+rVV10", "before_relaxation": {"source": "a calculated one from the Alexandria database", "space_group": "Cc", "cell": {"a": 7.441, "b": 12.895, "c": 7.467, "beta": 109.71}, "sites": [["Mg", "4a", 0, 0.0824, 0], ["Mg", "4a", 0.0038, 0.2486, 0.5], ["Hg", "4a", 0.0032, 0.4136, 0.0006], ["Se", "4a", 0.3704, 0.0882, 0.1155], ["Se", "4a", 0.3738, 0.2575, 0.631], ["Se", "4a", 0.3905, 0.4164, 0.1311]]}}, "notes_on_the_results": {"notes": ["Through its 4 Se, each Mg shares corners with 7 Mg (Mg–Se–Mg 110 to 113°) and 5 Hg. Through its 4 Se, Hg shares corners with 10 Mg and 2 Hg (Hg–Se–Hg 107°).", "The HgSe in the mixture lies 24 meV per atom below its usual form, which is in space group F-43m (COD 9000047).", "The relaxed crystal is itself among the listed phases, one from Alexandria.", "No moments survive from a start with parallel spins.", "The band gap is direct, at Γ."]}, "run_times": {"relaxation_and_ground_state": ["The learned potential PET-MAD, first guess at the structure, which DFT may not use (12 atoms): 12 s on 4 vCPUs (AMD EPYC).", "r²SCAN+rVV10 single point, 3 runs (12 atoms): from 13 s (3×3×3 k-mesh) to 77 s (5×5×5 k-mesh) on 4 vCPUs (Intel Xeon), summing to 2.0 min.", "r²SCAN+rVV10 relaxation (12 atoms, 3×3×3 k-mesh, 5 steps): 17 s on 4 vCPUs (AMD EPYC 9R45).", "r²SCAN+rVV10 single point with band energies, 2 runs (12 atoms, 3×3×3 k-mesh): 15 s (bands at 13 k-points) and 49 s (bands at 78 k-points) on 4 vCPUs (Intel Xeon).", "r²SCAN+rVV10+SOC single point with band energies (12 atoms, 3×3×3 k-mesh, bands at 11 k-points): 74 s on 4 vCPUs (Intel Xeon 6975P-C).", "Together these used 19 vCPU-minutes."]}}